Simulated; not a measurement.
{"formula": "C30H38N4O6S2", "space_group": "P-1", "property": "spin–orbit splittings at the band edges", "method": {"name": "r²SCAN with spin–orbit coupling", "program": "dft", "known_error": "In our tests on 11 semiconductors with no atom heavier than tellurium, r²SCAN's split-off energies were typically 5% under the measured ones (in Carrier and Wei, arXiv:cond-mat/0403409), while its gaps are usually too narrow, and its spin splittings have had only one test against measurement (Sakano et al., arXiv:1205.3005)."}, "notes": ["The bands, and so the gap, were made self-consistent with spin–orbit coupling, with no atom moved.", "The crystal has an inversion, which with time reversal keeps every level twofold, so no band's spins are split.", "Coordinates of k are in the reciprocal axes of the conventional cell.", "The remaining notes are on the crystal's structure and ground state.", "In a crystal of molecules, the gap in r²SCAN+rVV10 was typically 35 to 45% narrower than by G₀W₀ in our tests."], "structure": {"cell": {"a": 5.577, "b": 9.51, "c": 14.239, "alpha": 101.58, "beta": 98.08, "gamma": 98.69}, "sites": [["C", "2i", 0.002, 0.3303, 0.212], ["C", "2i", 0.0217, 0.4491, 0.2897], ["C", "2i", 0.033, 0.5118, 0.9518], ["C", "2i", 0.0497, 0.8265, 0.4537], ["C", "2i", 0.0851, 0.8816, 0.2964], ["C", "2i", 0.1667, 0.8288, 0.5554], ["C", "2i", 0.1886, 0.8843, 0.3913], ["C", "2i", 0.1632, 0.1788, 0.7371], ["C", "2i", 0.1883, 0.2448, 0.2105], ["C", "2i", 0.2093, 0.7037, 0.8712], ["C", "2i", 0.1984, 0.2346, 0.5819], ["C", "2i", 0.2218, 0.4863, 0.3658], ["C", "2i", 0.3056, 0.2376, 0.6767], ["C", "2i", 0.3905, 0.2837, 0.2873], ["C", "2i", 0.407, 0.4031, 0.3634], ["H", "2i", 0.0032, 0.7311, 0.9855], ["H", "2i", 0.0139, 0.0695, 0.1015], ["H", "2i", 0.1622, 0.9318, 0.6051], ["H", "2i", 0.0715, 0.741, 0.5831], ["H", "2i", 0.1226, 0.4861, 0.7099], ["H", "2i", 0.1774, 0.4523, 0.9314], ["H", "2i", 0.1276, 0.5223, 0.1064], ["H", "2i", 0.1964, 0.9241, 0.2482], ["H", "2i", 0.233, 0.5797, 0.4251], ["H", "2i", 0.2827, 0.6978, 0.0186], ["H", "2i", 0.2965, 0.819, 0.8906], ["H", "2i", 0.3076, 0.0672, 0.1413], ["H", "2i", 0.3078, 0.2822, 0.5348], ["H", "2i", 0.36, 0.8187, 0.5586], ["H", "2i", 0.3827, 0.9299, 0.4171], ["H", "2i", 0.3499, 0.639, 0.8545], ["H", "2i", 0.4973, 0.2873, 0.7039], ["H", "2i", 0.4327, 0.5681, 0.5789], ["H", "2i", 0.4659, 0.7816, 0.7145], ["O", "2i", 0.1016, 0.1659, 0.9119], ["O", "2i", 0.4127, 0.0421, 0.8458], ["O", "2i", 0.4851, 0.3085, 0.8919], ["N", "2i", 0.1301, 0.6692, 0.9621], ["N", "2i", 0.1808, 0.1316, 0.1323], ["S", "2i", 0.3012, 0.1726, 0.8556]], "relaxed_in": "r²SCAN+rVV10", "starting_structure": "a measured one from the Crystallography Open Database"}, "values": {"r²SCAN_gap_without_the_coupling_eV": 3.46, "r²SCAN_gap_with_the_coupling_eV": 3.46, "valence_top_at": "near k = (0, 0.08, −0.5)", "conduction_bottom_at": "near k = (0.48, −0.56, 0.1)", "valence_spin_splitting_meV": 0, "valence_spin_splitting_coefficient_α_eV_Å": 0, "conduction_spin_splitting_meV": 0, "conduction_spin_splitting_coefficient_α_eV_Å": 0}, "ground_state": {"method": "r²SCAN+rVV10", "program": "dft", "energy_above_hull_meV_per_atom": 154, "magnetic_order": "none"}, "notes_on_the_results": {"notes": ["Without the coupling, neither edge is a threefold level that lies clear of the other bands, so no split-off energy is given."]}, "run_times": {"this_property": ["r²SCAN single point, 2 runs (80 atoms): 7 s (16 k-points) and 22 s (60 k-points) on 16 vCPUs (AMD EPYC).", "r²SCAN single point with band energies, 3 runs (80 atoms, 16 k-points): from 12 s (bands at 15 k-points) to 29 s (bands at 81 k-points) on 16 vCPUs (AMD EPYC), summing to 65 s.", "r²SCAN+SOC single point with band energies (80 atoms, 16 k-points, with a search for the band edges over many further k-points): 32 s on 16 vCPUs (AMD EPYC).", "Together these used 34 vCPU-minutes."]}}